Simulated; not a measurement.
{"formula": "MnPt2Zn2", "space_group": "Cmmm", "property": "plasma frequency and Fermi velocity", "method": {"name": "r²SCAN", "program": "The DFT code and BoltzTraP2 26.3.1", "known_error": "In our tests on 28 metals, its plasma frequencies missed the measured ones by 13% in the median and were mostly too high, most of all in the magnets Fe and FeSn, at 1.7 and 2.6 times the measured."}, "notes": ["BoltzTraP2 interpolated the bands from 4847 irreducible k-points. The sums over the Fermi surface are at 300 K, without spin–orbit coupling. The plasma frequency is Drude's, unscreened. All electrons are taken to have one mean free path λ, which isn't calculated. Correlations that make electrons heavier are left out.", "These are the figures of the magnetic order that is given, and can change much with that order.", "The remaining notes are on the crystal's structure and ground state.", "r²SCAN can give a metal moments that are too large, or that the real one lacks, and can choose the wrong order."], "structure": {"cell": {"a": 3.85, "b": 13.502, "c": 2.773}, "sites": [["Mn", "2a", 0, 0, 0], ["Pt", "4j", 0, 0.3903, 0.5], ["Zn", "4i", 0, 0.1954, 0]], "relaxed_in": "r²SCAN", "starting_structure": "a calculated one from the Alexandria database"}, "values": {"plasma_frequency_eV": 4.54, "rms_fermi_velocity_1e5_m_per_s": 5.97, "resistivity_times_mean_free_path_1e-16_ohm_m2": 15.9, "lowest_plasma_frequency_eV": 2.77, "highest_plasma_frequency_eV": 5.98, "resistivity_times_mean_free_path_along_best_axis_1e-16_ohm_m2": 9.78, "resistivity_times_mean_free_path_along_worst_axis_1e-16_ohm_m2": 37.5}, "ground_state": {"method": "r²SCAN", "program": "dft", "energy_above_hull_meV_per_atom": 77, "magnetic_order": "antiferromagnetic"}, "notes_on_the_results": {"notes": ["The plasma frequency is 5.98 eV along a, 4.30 along b and 2.77 along c, with a root mean square of 4.54. On their own k-mesh, these sums have 0.32 states per eV and atom at the Fermi level.", "The resistivity times λ is 9.78 × 10⁻¹⁶ Ω m² along a, 16.8 along b and 37.5 along c, with a harmonic mean of 15.9."]}, "run_times": {"this_property": ["r²SCAN single point with band energies, 18 runs (10 atoms, 800 k-points, spin-polarised): from 23 s (bands at 249 k-points) to 1.9 min (bands at 606 k-points) on 16 vCPUs, summing to 12 min.", "BoltzTraP2, band interpolation and Boltzmann transport, 4 runs (10 atoms, 10 bands): from 11 s (93 irreducible k-points) to 31 s (1,737 irreducible k-points) on 4 vCPUs (AMD EPYC), summing to 72 s.", "BoltzTraP2, band interpolation and Boltzmann transport (10 atoms, 10 bands, 4,847 irreducible k-points): 77 s on 32 vCPUs (Intel Xeon).", "Together these used 3.9 vCPU-hours."]}}